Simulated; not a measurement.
{"formula": "C18H20CuN4O6", "space_group": "P-1", "property": "infrared spectrum", "method": {"name": "r²SCAN+rVV10, from the harmonic vibrations at Γ and the Born charges, with those charges from Berry phases, and with the electronic permittivity in HSE06", "program": "dft", "known_error": "In our tests of r²SCAN on 200 measured infrared and Raman lines of 41 crystals, half of the frequencies were within 1.6% and nine in ten within 7%, soft ones worst, but no intensity was compared with a measurement; none of those tests was on a magnet."}, "notes": ["In our tests HSE06's electronic permittivity was 5% below the measured one in MnO, and 7 to 25% below PBEsol+U's in four oxides.", "By symmetry, the optical modes are 72Ag, seen in Raman spectra alone; and 72Au, seen in infrared spectra alone.", "Only a few kinds of bond are examined in naming a mode's motion, so it may also stretch others.", "The lines are at their harmonic, transverse frequencies. Stability away from Γ wasn't calculated. Intensities are areas, averaged over directions and for a mole of the formula as it's written. A relative one has the largest as 100, and is null where symmetry forbids the line. Only the main shares of the kinetic energy are given.", "The remaining notes are on the crystal's structure and ground state.", "r²SCAN binds monovalent Cu in oxides too weakly against divalent Cu and the metal, by about 0.1 eV for each Cu atom in our test against measurement. So it makes Cu₂O unstable against CuO and Cu, though the real one is stable.", "Without a U, the gap in r²SCAN+rVV10 of a compound with moments on an open d shell can be several times too narrow.", "r²SCAN+rVV10 can choose the wrong magnetic order, or give one to a crystal that really has none."], "caution": "Some of these results are doubtful; see the notes after them.", "structure": {"cell": {"a": 7.643, "b": 7.73, "c": 8.967, "alpha": 65.48, "beta": 71, "gamma": 79.57}, "sites": [["N", "2i", 0.1972, 0.1677, 0.9547], ["N", "2i", 0.2361, 0.4529, 0.3338], ["H", "2i", 0.0419, 0.2958, 0.4826], ["H", "2i", 0.1702, 0.3445, 0.7147], ["H", "2i", 0.1902, 0.8092, 0.564], ["H", "2i", 0.2182, 0.05, 0.4244], ["H", "2i", 0.2302, 0.6065, 0.0824], ["H", "2i", 0.2428, 0.0104, 0.1894], ["H", "2i", 0.4547, 0.5135, 0.6276], ["H", "2i", 0.4694, 0.8309, 0.8771], ["H", "2i", 0.4795, 0.7986, 0.6373], ["H", "2i", 0.48, 0.1447, 0.5808], ["Cu", "1a", 0, 0, 0], ["C", "2i", 0.1395, 0.9984, 0.6885], ["C", "2i", 0.2469, 0.9415, 0.5402], ["C", "2i", 0.2541, 0.3094, 0.8011], ["C", "2i", 0.2939, 0.1246, 0.0675], ["C", "2i", 0.3033, 0.5667, 0.1792], ["C", "2i", 0.4125, 0.4032, 0.7535], ["C", "2i", 0.4547, 0.9099, 0.5206], ["C", "2i", 0.4532, 0.2136, 0.0298], ["C", "2i", 0.4798, 0.6477, 0.1329], ["O", "2i", 0.0226, 0.1376, 0.6706], ["O", "2i", 0.0694, 0.3895, 0.3606], ["O", "2i", 0.1697, 0.8977, 0.8325]], "relaxed_in": "r²SCAN+rVV10", "starting_structure": "a measured one from the Crystallography Open Database"}, "values": {"infrared_active_lines": 72, "strongest_line_cm-1": 2950, "its_intensity_km_per_mol": 9640, "total_intensity_km_per_mol": 18388, "highest_polar_longitudinal_frequency_cm-1": 3211, "lines": [{"frequency_cm-1": 39, "symmetry": "Au", "relative_intensity": 0, "raman_active": false, "kinetic_energy": "C 53%, O 17%"}, {"frequency_cm-1": 52, "symmetry": "Ag", "relative_intensity": null, "raman_active": true, "kinetic_energy": "C 50%, O 32%"}, {"frequency_cm-1": 66, "symmetry": "Ag", "relative_intensity": null, "raman_active": true, "kinetic_energy": "O 42%, C 35%, N 15%"}, {"frequency_cm-1": 67, "symmetry": "Au", "relative_intensity": 0, "raman_active": false, "kinetic_energy": "C 44%, O 27%", "motion": "turns C₆H₆ON₂ groups"}, {"frequency_cm-1": 89, "symmetry": "Ag", "relative_intensity": null, "raman_active": true, "kinetic_energy": "C 61%, O 17%, N 16%", "motion": "shifts C₆H₆ON₂ groups"}, {"frequency_cm-1": 91, "symmetry": "Au", "relative_intensity": 0, "raman_active": false, "kinetic_energy": "C 73%"}, {"frequency_cm-1": 99, "symmetry": "Ag", "relative_intensity": null, "raman_active": true, "kinetic_energy": "C 46%, O 34%"}, {"frequency_cm-1": 102, "symmetry": "Au", "relative_intensity": 0, "raman_active": false, "kinetic_energy": "C 39%, Cu 32%"}, {"frequency_cm-1": 122, "symmetry": "Ag", "relative_intensity": null, "raman_active": true, "kinetic_energy": "C 53%, O 24%, N 17%", "motion": "shifts C₆H₆ON₂ groups"}, {"frequency_cm-1": 126, "symmetry": "Au", "relative_intensity": 0, "raman_active": false, "kinetic_energy": "C 54%, O 28%"}, {"frequency_cm-1": 131, "symmetry": "Au", "relative_intensity": 0, "raman_active": false, "kinetic_energy": "C 53%, O 26%"}, {"frequency_cm-1": 133, "symmetry": "Ag", "relative_intensity": null, "raman_active": true, "kinetic_energy": "C 38%, O 33%, N 21%"}, {"frequency_cm-1": 143, "symmetry": "Au", "relative_intensity": 0, "raman_active": false, "kinetic_energy": "C 46%, O 36%"}, {"frequency_cm-1": 145, "symmetry": "Ag", "relative_intensity": null, "raman_active": true, "kinetic_energy": "O 46%, C 37%"}, {"frequency_cm-1": 152, "symmetry": "Ag", "relative_intensity": null, "raman_active": true, "kinetic_energy": "C 55%, O 20%", "motion": "turns C₆H₆ON₂ groups"}, {"frequency_cm-1": 165, "symmetry": "Ag", "relative_intensity": null, "raman_active": true, "kinetic_energy": "C 53%, O 40%"}, {"frequency_cm-1": 181, "symmetry": "Au", "relative_intensity": 0, "raman_active": false, "kinetic_energy": "O 68%, C 15%", "motion": "bends C₆H₈O₄ groups"}, {"frequency_cm-1": 194, "symmetry": "Au", "relative_intensity": 0, "raman_active": false, "kinetic_energy": "O 46%, C 32%"}, {"frequency_cm-1": 207, "symmetry": "Ag", "relative_intensity": null, "raman_active": true, "kinetic_energy": "C 47%, H 30%, O 20%"}, {"frequency_cm-1": 213, "symmetry": "Au", "relative_intensity": 0, "raman_active": false, "kinetic_energy": "C 50%, N 19%", "motion": "bends C₆H₆ON₂ groups"}, {"frequency_cm-1": 216, "symmetry": "Au", "relative_intensity": 0, "raman_active": false, "kinetic_energy": "C 37%, O 21%, Cu 21%"}, {"frequency_cm-1": 220, "symmetry": "Ag", "relative_intensity": null, "raman_active": true, "kinetic_energy": "O 48%, C 33%"}, {"frequency_cm-1": 225, "symmetry": "Ag", "relative_intensity": null, "raman_active": true, "kinetic_energy": "C 34%, O 27%, N 23%", "motion": "bends C₆H₆ON₂ groups"}, {"frequency_cm-1": 235, "symmetry": "Au", "relative_intensity": 2, "raman_active": false, "kinetic_energy": "O 36%, N 20%, C 20%"}, {"frequency_cm-1": 245, "symmetry": "Ag", "relative_intensity": null, "raman_active": true, "kinetic_energy": "N 50%, O 27%", "motion": "bends C₆H₆ON₂ groups"}, {"frequency_cm-1": 245, "symmetry": "Au", "relative_intensity": 1, "raman_active": false, "kinetic_energy": "N 43%, O 25%", "motion": "bends C₆H₆ON₂ groups"}, {"frequency_cm-1": 248, "symmetry": "Au", "relative_intensity": 0, "raman_active": false, "kinetic_energy": "C 37%, O 19%, H 18%"}, {"frequency_cm-1": 255, "symmetry": "Ag", "relative_intensity": null, "raman_active": true, "kinetic_energy": "O 53%, C 28%"}, {"frequency_cm-1": 273, "symmetry": "Au", "relative_intensity": 0, "raman_active": false, "kinetic_energy": "Cu 49%, O 25%, C 18%"}, {"frequency_cm-1": 291, "symmetry": "Au", "relative_intensity": 0, "raman_active": false, "kinetic_energy": "C 40%, H 26%, Cu 19%", "motion": "bends C₆H₈O₄ groups"}, {"frequency_cm-1": 297, "symmetry": "Ag", "relative_intensity": null, "raman_active": true, "kinetic_energy": "H 36%, C 35%, O 28%", "motion": "bends C₆H₈O₄ groups"}, {"frequency_cm-1": 342, "symmetry": "Ag", "relative_intensity": null, "raman_active": true, "kinetic_energy": "C 50%, N 32%", "motion": "bends C₆H₆ON₂ groups"}, {"frequency_cm-1": 350, "symmetry": "Au", "relative_intensity": 0, "raman_active": false, "kinetic_energy": "C 48%, N 31%", "motion": "bends C₆H₆ON₂ groups"}, {"frequency_cm-1": 400, "symmetry": "Au", "relative_intensity": 1, "raman_active": false, "kinetic_energy": "C 39%, O 30%, Cu 16%", "motion": "bends C₆H₈O₄ groups"}, {"frequency_cm-1": 410, "symmetry": "Ag", "relative_intensity": null, "raman_active": true, "kinetic_energy": "C 54%, H 23%, O 17%", "motion": "bends C₆H₆ON₂ groups"}, {"frequency_cm-1": 410, "symmetry": "Au", "relative_intensity": 0, "raman_active": false, "kinetic_energy": "C 68%, H 27%", "motion": "bends C₆H₆ON₂ groups"}, {"frequency_cm-1": 412, "symmetry": "Ag", "relative_intensity": null, "raman_active": true, "kinetic_energy": "C 53%, H 20%, O 18%", "motion": "bends C₆H₆ON₂ groups"}, {"frequency_cm-1": 430, "symmetry": "Au", "relative_intensity": 0, "raman_active": false, "kinetic_energy": "C 36%, O 30%, N 22%", "motion": "bends C₆H₆ON₂ groups"}, {"frequency_cm-1": 433, "symmetry": "Ag", "relative_intensity": null, "raman_active": true, "kinetic_energy": "C 39%, O 37%"}, {"frequency_cm-1": 471, "symmetry": "Ag", "relative_intensity": null, "raman_active": true, "kinetic_energy": "C 44%, N 27%, O 16%", "motion": "bends C₆H₆ON₂ groups"}, {"frequency_cm-1": 472, "symmetry": "Au", "relative_intensity": 0, "raman_active": false, "kinetic_energy": "C 44%, N 27%, O 16%", "motion": "bends C₆H₆ON₂ groups"}, {"frequency_cm-1": 500, "symmetry": "Au", "relative_intensity": 0, "raman_active": false, "kinetic_energy": "O 55%, C 23%, H 18%", "motion": "bends C₆H₈O₄ groups"}, {"frequency_cm-1": 535, "symmetry": "Ag", "relative_intensity": null, "raman_active": true, "kinetic_energy": "C 49%, O 32%, H 18%", "motion": "bends C₆H₈O₄ groups"}, {"frequency_cm-1": 554, "symmetry": "Ag", "relative_intensity": null, "raman_active": true, "kinetic_energy": "C 51%, H 25%, N 22%", "motion": "bends C₆H₆ON₂ groups"}, {"frequency_cm-1": 555, "symmetry": "Au", "relative_intensity": 1, "raman_active": false, "kinetic_energy": "C 51%, H 26%, N 22%", "motion": "bends C₆H₆ON₂ groups"}, {"frequency_cm-1": 627, "symmetry": "Ag", "relative_intensity": null, "raman_active": true, "kinetic_energy": "C 40%, O 39%, H 21%", "motion": "bends C₆H₈O₄ groups"}, {"frequency_cm-1": 638, "symmetry": "Au", "relative_intensity": 0, "raman_active": false, "kinetic_energy": "C 43%, O 38%, H 18%", "motion": "bends C₆H₈O₄ groups"}, {"frequency_cm-1": 676, "symmetry": "Au", "relative_intensity": 0, "raman_active": false, "kinetic_energy": "C 88%", "motion": "bends C₆H₆ON₂ groups"}, {"frequency_cm-1": 676, "symmetry": "Ag", "relative_intensity": null, "raman_active": true, "kinetic_energy": "C 70%", "motion": "bends C₆H₆ON₂ groups"}, {"frequency_cm-1": 678, "symmetry": "Ag", "relative_intensity": null, "raman_active": true, "kinetic_energy": "C 79%", "motion": "bends C₆H₆ON₂ groups"}, {"frequency_cm-1": 680, "symmetry": "Au", "relative_intensity": 2, "raman_active": false, "kinetic_energy": "C 60%, N 18%", "motion": "bends C₆H₆ON₂ groups"}, {"frequency_cm-1": 697, "symmetry": "Au", "relative_intensity": 0, "raman_active": false, "kinetic_energy": "H 56%, C 26%, O 17%", "motion": "bends C₆H₈O₄ groups"}, {"frequency_cm-1": 722, "symmetry": "Ag", "relative_intensity": null, "raman_active": true, "kinetic_energy": "C 43%, H 28%, O 28%", "motion": "bends C₆H₈O₄ groups"}, {"frequency_cm-1": 762, "symmetry": "Au", "relative_intensity": 0, "raman_active": false, "kinetic_energy": "C 63%, N 20%, H 17%", "motion": "bends C₆H₆ON₂ groups"}, {"frequency_cm-1": 764, "symmetry": "Ag", "relative_intensity": null, "raman_active": true, "kinetic_energy": "C 66%, N 18%, H 16%", "motion": "bends C₆H₆ON₂ groups"}, {"frequency_cm-1": 817, "symmetry": "Au", "relative_intensity": 1, "raman_active": false, "kinetic_energy": "C 40%, H 35%, O 26%", "motion": "bends C₆H₈O₄ groups"}, {"frequency_cm-1": 850, "symmetry": "Ag", "relative_intensity": null, "raman_active": true, "kinetic_energy": "C 61%, H 35%", "motion": "bends C₆H₈O₄ groups"}, {"frequency_cm-1": 857, "symmetry": "Au", "relative_intensity": 1, "raman_active": false, "kinetic_energy": "H 69%, C 28%", "motion": "bends C₆H₆ON₂ groups"}, {"frequency_cm-1": 866, "symmetry": "Ag", "relative_intensity": null, "raman_active": true, "kinetic_energy": "H 71%, C 26%", "motion": "bends C₆H₆ON₂ groups"}, {"frequency_cm-1": 894, "symmetry": "Au", "relative_intensity": 0, "raman_active": false, "kinetic_energy": "H 79%, C 20%", "motion": "bends C₆H₆ON₂ groups"}, {"frequency_cm-1": 897, "symmetry": "Ag", "relative_intensity": null, "raman_active": true, "kinetic_energy": "H 51%, C 34%", "motion": "bends C₆H₆ON₂ groups"}, {"frequency_cm-1": 904, "symmetry": "Ag", "relative_intensity": null, "raman_active": true, "kinetic_energy": "O 36%, C 35%, H 29%"}, {"frequency_cm-1": 904, "symmetry": "Au", "relative_intensity": 0, "raman_active": false, "kinetic_energy": "C 71%, H 21%", "motion": "stretches C–C symmetrically"}, {"frequency_cm-1": 906, "symmetry": "Ag", "relative_intensity": null, "raman_active": true, "kinetic_energy": "C 56%, H 38%", "motion": "bends C₆H₆ON₂ groups"}, {"frequency_cm-1": 930, "symmetry": "Au", "relative_intensity": 0, "raman_active": false, "kinetic_energy": "C 46%, H 35%, O 19%", "motion": "bends C₆H₈O₄ groups"}, {"frequency_cm-1": 939, "symmetry": "Au", "relative_intensity": 0, "raman_active": false, "kinetic_energy": "H 41%, C 33%, O 26%", "motion": "bends C₆H₈O₄ groups"}, {"frequency_cm-1": 955, "symmetry": "Au", "relative_intensity": 4, "raman_active": false, "kinetic_energy": "H 74%, C 19%", "motion": "bends C₆H₆ON₂ groups"}, {"frequency_cm-1": 964, "symmetry": "Ag", "relative_intensity": null, "raman_active": true, "kinetic_energy": "H 70%, C 24%", "motion": "bends C₆H₆ON₂ groups"}, {"frequency_cm-1": 994, "symmetry": "Au", "relative_intensity": 1, "raman_active": false, "kinetic_energy": "H 85%", "motion": "bends C₆H₆ON₂ groups"}, {"frequency_cm-1": 1003, "symmetry": "Au", "relative_intensity": 0, "raman_active": false, "kinetic_energy": "H 74%, C 24%", "motion": "bends C₆H₆ON₂ groups"}, {"frequency_cm-1": 1008, "symmetry": "Ag", "relative_intensity": null, "raman_active": true, "kinetic_energy": "H 79%, C 19%", "motion": "bends C₆H₆ON₂ groups"}, {"frequency_cm-1": 1011, "symmetry": "Ag", "relative_intensity": null, "raman_active": true, "kinetic_energy": "H 79%, C 18%", "motion": "bends C₆H₆ON₂ groups"}, {"frequency_cm-1": 1015, "symmetry": "Au", "relative_intensity": 0, "raman_active": false, "kinetic_energy": "H 70%, C 29%", "motion": "bends C₆H₆ON₂ groups"}, {"frequency_cm-1": 1022, "symmetry": "Ag", "relative_intensity": null, "raman_active": true, "kinetic_energy": "H 69%, C 28%", "motion": "bends C₆H₆ON₂ groups"}, {"frequency_cm-1": 1028, "symmetry": "Ag", "relative_intensity": null, "raman_active": true, "kinetic_energy": "H 46%, C 44%"}, {"frequency_cm-1": 1032, "symmetry": "Au", "relative_intensity": 0, "raman_active": false, "kinetic_energy": "C 59%, H 35%", "motion": "stretches C–C"}, {"frequency_cm-1": 1039, "symmetry": "Ag", "relative_intensity": null, "raman_active": true, "kinetic_energy": "C 49%, N 43%"}, {"frequency_cm-1": 1041, "symmetry": "Au", "relative_intensity": 4, "raman_active": false, "kinetic_energy": "C 48%, N 41%"}, {"frequency_cm-1": 1056, "symmetry": "Au", "relative_intensity": 11, "raman_active": false, "kinetic_energy": "N 47%, O 33%, C 15%", "motion": "stretches N–O"}, {"frequency_cm-1": 1063, "symmetry": "Ag", "relative_intensity": null, "raman_active": true, "kinetic_energy": "N 48%, O 35%", "motion": "stretches N–O"}, {"frequency_cm-1": 1076, "symmetry": "Ag", "relative_intensity": null, "raman_active": true, "kinetic_energy": "C 47%, H 46%"}, {"frequency_cm-1": 1081, "symmetry": "Au", "relative_intensity": 0, "raman_active": false, "kinetic_energy": "H 46%, C 42%"}, {"frequency_cm-1": 1090, "symmetry": "Ag", "relative_intensity": null, "raman_active": true, "kinetic_energy": "C 46%, H 46%"}, {"frequency_cm-1": 1099, "symmetry": "Ag", "relative_intensity": null, "raman_active": true, "kinetic_energy": "C 67%, H 32%", "motion": "stretches C–C antisymmetrically"}, {"frequency_cm-1": 1119, "symmetry": "Ag", "relative_intensity": null, "raman_active": true, "kinetic_energy": "H 62%, C 27%", "motion": "bends C₆H₆ON₂ groups"}, {"frequency_cm-1": 1122, "symmetry": "Au", "relative_intensity": 0, "raman_active": false, "kinetic_energy": "H 63%, C 27%", "motion": "bends C₆H₆ON₂ groups"}, {"frequency_cm-1": 1165, "symmetry": "Au", "relative_intensity": 1, "raman_active": false, "kinetic_energy": "H 83%", "motion": "bends C₆H₈O₄ groups"}, {"frequency_cm-1": 1208, "symmetry": "Au", "relative_intensity": 0, "raman_active": false, "kinetic_energy": "H 70%, C 30%", "motion": "bends C₆H₈O₄ groups"}, {"frequency_cm-1": 1225, "symmetry": "Au", "relative_intensity": 0, "raman_active": false, "kinetic_energy": "H 65%, C 33%", "motion": "bends C₆H₆ON₂ groups"}, {"frequency_cm-1": 1225, "symmetry": "Ag", "relative_intensity": null, "raman_active": true, "kinetic_energy": "H 65%, C 33%", "motion": "bends C₆H₆ON₂ groups"}, {"frequency_cm-1": 1249, "symmetry": "Ag", "relative_intensity": null, "raman_active": true, "kinetic_energy": "H 73%, C 26%", "motion": "bends C₆H₈O₄ groups"}, {"frequency_cm-1": 1254, "symmetry": "Ag", "relative_intensity": null, "raman_active": true, "kinetic_energy": "H 64%, C 31%", "motion": "bends C₆H₆ON₂ groups"}, {"frequency_cm-1": 1254, "symmetry": "Au", "relative_intensity": 1, "raman_active": false, "kinetic_energy": "H 64%, C 32%", "motion": "bends C₆H₆ON₂ groups"}, {"frequency_cm-1": 1308, "symmetry": "Au", "relative_intensity": 0, "raman_active": false, "kinetic_energy": "C 66%, N 25%"}, {"frequency_cm-1": 1309, "symmetry": "Ag", "relative_intensity": null, "raman_active": true, "kinetic_energy": "C 65%, N 27%"}, {"frequency_cm-1": 1312, "symmetry": "Ag", "relative_intensity": null, "raman_active": true, "kinetic_energy": "H 72%, C 26%", "motion": "bends C₆H₈O₄ groups"}, {"frequency_cm-1": 1321, "symmetry": "Au", "relative_intensity": 1, "raman_active": false, "kinetic_energy": "H 69%, C 26%", "motion": "bends C₆H₈O₄ groups"}, {"frequency_cm-1": 1342, "symmetry": "Ag", "relative_intensity": null, "raman_active": true, "kinetic_energy": "H 49%, C 34%, N 16%"}, {"frequency_cm-1": 1343, "symmetry": "Au", "relative_intensity": 2, "raman_active": false, "kinetic_energy": "H 45%, C 36%, N 17%"}, {"frequency_cm-1": 1347, "symmetry": "Au", "relative_intensity": 1, "raman_active": false, "kinetic_energy": "H 72%, C 24%", "motion": "bends C₆H₈O₄ groups"}, {"frequency_cm-1": 1353, "symmetry": "Ag", "relative_intensity": null, "raman_active": true, "kinetic_energy": "H 76%, C 18%", "motion": "bends C₆H₈O₄ groups"}, {"frequency_cm-1": 1356, "symmetry": "Ag", "relative_intensity": null, "raman_active": true, "kinetic_energy": "H 70%, C 23%", "motion": "bends C₆H₆ON₂ groups"}, {"frequency_cm-1": 1358, "symmetry": "Au", "relative_intensity": 0, "raman_active": false, "kinetic_energy": "H 69%, C 23%", "motion": "bends C₆H₆ON₂ groups"}, {"frequency_cm-1": 1380, "symmetry": "Ag", "relative_intensity": null, "raman_active": true, "kinetic_energy": "H 56%, C 39%", "motion": "bends C₆H₈O₄ groups"}, {"frequency_cm-1": 1430, "symmetry": "Au", "relative_intensity": 8, "raman_active": false, "kinetic_energy": "C 64%, O 26%", "motion": "stretches C–O symmetrically"}, {"frequency_cm-1": 1437, "symmetry": "Ag", "relative_intensity": null, "raman_active": true, "kinetic_energy": "C 57%, H 22%, O 21%", "motion": "stretches C–O symmetrically"}, {"frequency_cm-1": 1442, "symmetry": "Au", "relative_intensity": 2, "raman_active": false, "kinetic_energy": "H 86%", "motion": "bends C₆H₈O₄ groups"}, {"frequency_cm-1": 1446, "symmetry": "Ag", "relative_intensity": null, "raman_active": true, "kinetic_energy": "H 83%", "motion": "bends C₆H₈O₄ groups"}, {"frequency_cm-1": 1455, "symmetry": "Ag", "relative_intensity": null, "raman_active": true, "kinetic_energy": "C 48%, H 45%"}, {"frequency_cm-1": 1458, "symmetry": "Au", "relative_intensity": 1, "raman_active": false, "kinetic_energy": "C 49%, H 44%"}, {"frequency_cm-1": 1470, "symmetry": "Ag", "relative_intensity": null, "raman_active": true, "kinetic_energy": "H 85%", "motion": "bends C₆H₈O₄ groups"}, {"frequency_cm-1": 1482, "symmetry": "Au", "relative_intensity": 0, "raman_active": false, "kinetic_energy": "H 88%", "motion": "bends C₆H₈O₄ groups"}, {"frequency_cm-1": 1521, "symmetry": "Ag", "relative_intensity": null, "raman_active": true, "kinetic_energy": "C 49%, H 41%"}, {"frequency_cm-1": 1525, "symmetry": "Au", "relative_intensity": 0, "raman_active": false, "kinetic_energy": "C 47%, H 44%"}, {"frequency_cm-1": 1535, "symmetry": "Au", "relative_intensity": 8, "raman_active": false, "kinetic_energy": "C 67%, H 18%"}, {"frequency_cm-1": 1540, "symmetry": "Ag", "relative_intensity": null, "raman_active": true, "kinetic_energy": "C 62%, H 27%"}, {"frequency_cm-1": 1559, "symmetry": "Au", "relative_intensity": 12, "raman_active": false, "kinetic_energy": "C 56%, H 25%, O 18%", "motion": "stretches C–O antisymmetrically"}, {"frequency_cm-1": 1563, "symmetry": "Ag", "relative_intensity": null, "raman_active": true, "kinetic_energy": "C 61%, O 20%, H 18%", "motion": "stretches C–O antisymmetrically"}, {"frequency_cm-1": 1578, "symmetry": "Ag", "relative_intensity": null, "raman_active": true, "kinetic_energy": "C 68%, H 23%"}, {"frequency_cm-1": 1581, "symmetry": "Au", "relative_intensity": 6, "raman_active": false, "kinetic_energy": "C 68%, H 21%"}, {"frequency_cm-1": 1639, "symmetry": "Au", "relative_intensity": 4, "raman_active": false, "kinetic_energy": "C 73%, H 21%", "motion": "stretches C–C antisymmetrically"}, {"frequency_cm-1": 1639, "symmetry": "Ag", "relative_intensity": null, "raman_active": true, "kinetic_energy": "C 75%, H 19%"}, {"frequency_cm-1": 1676, "symmetry": "Au", "relative_intensity": 0, "raman_active": false, "kinetic_energy": "C 37%, H 35%, N 27%"}, {"frequency_cm-1": 1678, "symmetry": "Ag", "relative_intensity": null, "raman_active": true, "kinetic_energy": "C 36%, H 36%, N 27%"}, {"frequency_cm-1": 2944, "symmetry": "Ag", "relative_intensity": null, "raman_active": true, "kinetic_energy": "H 93%", "motion": "stretches O–H"}, {"frequency_cm-1": 2950, "symmetry": "Au", "relative_intensity": 100, "raman_active": false, "kinetic_energy": "H 93%", "motion": "stretches O–H"}, {"frequency_cm-1": 3008, "symmetry": "Ag", "relative_intensity": null, "raman_active": true, "kinetic_energy": "H 94%", "motion": "stretches C–H"}, {"frequency_cm-1": 3023, "symmetry": "Au", "relative_intensity": 0, "raman_active": false, "kinetic_energy": "H 94%", "motion": "stretches C–H symmetrically"}, {"frequency_cm-1": 3037, "symmetry": "Au", "relative_intensity": 0, "raman_active": false, "kinetic_energy": "H 94%", "motion": "stretches C–H symmetrically"}, {"frequency_cm-1": 3038, "symmetry": "Ag", "relative_intensity": null, "raman_active": true, "kinetic_energy": "H 94%", "motion": "stretches C–H symmetrically"}, {"frequency_cm-1": 3061, "symmetry": "Ag", "relative_intensity": null, "raman_active": true, "kinetic_energy": "H 92%", "motion": "stretches C–H antisymmetrically"}, {"frequency_cm-1": 3080, "symmetry": "Au", "relative_intensity": 0, "raman_active": false, "kinetic_energy": "H 91%", "motion": "stretches C–H antisymmetrically"}, {"frequency_cm-1": 3089, "symmetry": "Ag", "relative_intensity": null, "raman_active": true, "kinetic_energy": "H 92%", "motion": "stretches C–H"}, {"frequency_cm-1": 3090, "symmetry": "Au", "relative_intensity": 0, "raman_active": false, "kinetic_energy": "H 92%", "motion": "stretches C–H"}, {"frequency_cm-1": 3102, "symmetry": "Ag", "relative_intensity": null, "raman_active": true, "kinetic_energy": "H 91%", "motion": "stretches C–H antisymmetrically"}, {"frequency_cm-1": 3104, "symmetry": "Au", "relative_intensity": 0, "raman_active": false, "kinetic_energy": "H 91%", "motion": "stretches C–H antisymmetrically"}, {"frequency_cm-1": 3171, "symmetry": "Ag", "relative_intensity": null, "raman_active": true, "kinetic_energy": "H 92%", "motion": "stretches C–H"}, {"frequency_cm-1": 3171, "symmetry": "Au", "relative_intensity": 0, "raman_active": false, "kinetic_energy": "H 92%", "motion": "stretches C–H"}, {"frequency_cm-1": 3193, "symmetry": "Au", "relative_intensity": 0, "raman_active": false, "kinetic_energy": "H 91%", "motion": "stretches C–H"}, {"frequency_cm-1": 3193, "symmetry": "Ag", "relative_intensity": null, "raman_active": true, "kinetic_energy": "H 92%", "motion": "stretches C–H"}, {"frequency_cm-1": 3198, "symmetry": "Au", "relative_intensity": 0, "raman_active": false, "kinetic_energy": "H 92%", "motion": "stretches C–H"}, {"frequency_cm-1": 3200, "symmetry": "Ag", "relative_intensity": null, "raman_active": true, "kinetic_energy": "H 92%", "motion": "stretches C–H"}, {"frequency_cm-1": 3211, "symmetry": "Au", "relative_intensity": 0, "raman_active": false, "kinetic_energy": "H 91%", "motion": "stretches C–H"}, {"frequency_cm-1": 3212, "symmetry": "Ag", "relative_intensity": null, "raman_active": true, "kinetic_energy": "H 91%", "motion": "stretches C–H"}]}, "ground_state": {"method": "r²SCAN+rVV10", "program": "dft", "energy_above_hull_meV_per_atom": 265, "magnetic_order": "ferromagnetic", "kind_of_order_is_decided_in_this_method": false}, "notes_on_the_results": {"notes": ["The Born charges, as means over directions and each element's atoms, are 0.01 for N, 0.16 for H, 1.71 for Cu, 0.19 for C and −1.39 for O. A line's dipole needn't follow from the mean Born charges, since their principal values run from −1.01 to 2.31 for N, from −0.20 to 2.25 for H, from 0.80 to 2.40 for Cu, from −0.97 to 2.56 for C and from −3.25 to −0.37 for O.", "The lowest vibration at Γ, at 39 cm⁻¹, is too near zero to tell whether the crystal would distort.", "A proton lies in a short hydrogen bond, which harmonic vibrations describe poorly.", "The remaining notes are on the crystal's structure and ground state.", "Its volume ends 7% smaller and its cell's b ends 6% shorter than in the measured structure from which it began. The calculation leaves out thermal and zero-point expansion.", "The magnetic order is undecided, since the lowest states are too close to rank with confidence. The spins lie 7.6 Å or more apart and hardly couple, so they would be paramagnetic at all but the lowest temperatures.", "The gap depends on the order: in r²SCAN+rVV10 and on the same k-points, another state, with opposed spins and no net moment, has a gap that is 0.09 eV wider."]}, "run_times": {"this_property": ["r²SCAN+rVV10 finite-difference Γ-point phonons with their ground state (49 atoms, 36 k-points, spin-polarised): 22 min on 16 vCPUs (AMD EPYC).", "r²SCAN+rVV10 single point with Berry-phase polarisation, 148 runs (49 atoms, 4×4×4 k-mesh, spin-polarised): 19 s to 2.2 min each on 16 vCPUs, summing to 88 min.", "HSE06 single point (49 atoms, 12 k-points, spin-polarised): 23 s on 16 vCPUs (AMD EPYC).", "HSE06 DFPT permittivity and Born charges with their ground state (49 atoms, 12 k-points, further k-points of its own for the field's response, spin-polarised): 3.6 min on 32 vCPUs (AMD EPYC).", "Together these used 32 vCPU-hours."]}}